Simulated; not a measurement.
{"formula": "Ba2VOF6", "space_group": "Cc", "property": "effective masses", "method": {"name": "r²SCAN+U without spin–orbit coupling or phonons, as the bare bands' conductivity masses, averaged over each edge's carriers at 300 K", "program": "The DFT code and BoltzTraP2 26.3.1"}, "notes": ["A carrier's mass is the harmonic mean over directions.", "The distance to the next band is the least at one k-point, among the states within 0.1 eV of the edge.", "A density-of-states mass is that of one band with both spins which would hold as many carriers.", "The moments are held in their order, which a real crystal may have lost at 300 K. Another order, even of nearly the same energy, can halve or double a heavy mass.", "Values are capped at 50 mₑ. A heavier mass is only rough, and the interpolation's noise can make it far too light.", "These masses can depend strongly on the U, and with the same U two codes differed by a quarter in one of our tests. Real carriers in such a crystal may hop as small polarons, which are left out.", "Coordinates of k are in the reciprocal axes of the conventional cell.", "The remaining notes are on the crystal's structure and ground state.", "In our tests on five chlorides and bromides, the gap in r²SCAN with a U was up to 1.5 eV too narrow. We have tested no fluoride, whose gap may be several eV too narrow.", "r²SCAN+U can choose the wrong magnetic order, or give one to a crystal that really has none.", "A U can give moments to a compound with one d electron that really has none, as it does the metal SrVO₃, and VO₂, whose ions really pair."], "caution": "Some of these results are doubtful; see the notes after them.", "structure": {"cell": {"a": 11.385, "b": 9.262, "c": 7.188, "beta": 126.37}, "sites": [["Ba", "4a", 0, 0.1222, 0], ["Ba", "4a", 0.1999, 0.3298, 0.657], ["V", "4a", 0.373, 0.0089, 0.5729], ["O", "4a", 0.3693, 0.0583, 0.7896], ["F", "4a", 0.0551, 0.4092, 0.173], ["F", "4a", 0.1864, 0.0867, 0.8867], ["F", "4a", 0.2799, 0.1827, 0.3917], ["F", "4a", 0.3153, 0.46, 0.0501], ["F", "4a", 0.4699, 0.1702, 0.1962], ["F", "4a", 0.4997, 0.3513, 0.8714]], "relaxed_in": "r²SCAN+U (U = 1 eV on V)", "starting_structure": "a guess, made by putting other elements into another crystal's structure, and relaxing or resizing it with learned potentials"}, "values": {"electron_mass_mₑ": 3.4, "electron_masses_by_direction_mₑ": {"along c": 1.2, "along b": "over 50", "normal to the bc plane": "over 50"}, "electron_density_of_states_mass_mₑ": 7.9, "effective_density_of_conduction_states_at_300_K_per_cm3": 5.5e+20, "conduction_bottom_at": "zone-boundary point k = (0.5, 0.5, 0)", "distance_to_the_next_conduction_band_of_its_spin_eV": 0.0, "distance_to_the_conduction_bottom_of_the_other_spin_eV": 0.79, "hole_mass_mₑ": "over 50", "hole_masses_by_direction_mₑ": {"at 7° from the normal to the bc plane": "over 50", "along b": "over 50", "at 7° from c": "over 50"}, "hole_density_of_states_mass_mₑ": 19, "effective_density_of_valence_states_at_300_K_per_cm3": 2.1e+21, "valence_top_at": "Γ", "distance_to_the_next_valence_band_of_its_spin_eV": 0.0, "distance_to_the_valence_top_of_the_other_spin_eV": 1.92}, "ground_state": {"method": "r²SCAN+U", "program": "dft", "energy_above_hull_meV_per_atom": 0, "magnetic_order": "ferromagnetic", "kind_of_order_is_decided_in_this_method": false}, "notes_on_the_results": {"notes": ["Electrons, whose edge lies at the zone-boundary point k = (0.5, 0.5, 0): 1.17 mₑ along c, 100 along b and 200 normal to the bc plane, with a harmonic mean of 3.45. Their density-of-states mass, that of one band with both spins which would hold as many carriers as all their valleys do, is 7.88 mₑ. At the edge's own wavevector, the next band of its spin lies 0.05 eV higher. Among the states within 0.1 eV of the edge, that vertical distance falls to zero. The other spin's edge lies about 0.79 eV higher.", "Holes, whose edge lies at Γ: 75 mₑ at 7° from the normal to the bc plane, 88 along b and 440 at 7° from c, with a harmonic mean of 110. Their density-of-states mass, that of one band with both spins which would hold as many carriers as all their valleys do, is 19.3 mₑ. At the edge's own wavevector, the next band of its spin lies 0.05 eV lower. Among the states within 0.1 eV of the edge, that vertical distance falls to zero. The other spin's edge lies about 1.92 eV lower.", "The gap of these bands, 1.75 eV, is well under HSE06's, 3.52, but HSE06 can overstate the gaps of such compounds, so either may be the nearer.", "The remaining notes are on the crystal's structure and ground state.", "The magnetic order is undecided, since the lowest states are too close to rank with confidence."], "on_the_method": {"known_error": "We have no test on magnets or on bands as narrow as its electrons' and holes', whose masses depend strongly on the functional and the U, and whose real carriers often hop as small polarons."}}, "run_times": {"this_property": ["r²SCAN+U single point with band energies, 5 runs (20 atoms, 144 k-points, spin-polarised): from 53 s (bands at 55 k-points) to 2.8 min (bands at 320 k-points) on 16 vCPUs (AMD EPYC), summing to 9.7 min.", "BoltzTraP2, band interpolation and Boltzmann transport (20 atoms, 4 bands, 570 irreducible k-points): 4 s on 4 vCPUs (AMD EPYC).", "Together these used 2.6 vCPU-hours."]}}